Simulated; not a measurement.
{"formula": "EuBi2O4Br", "space_group": "P4/mmm", "property": "Bader charges", "method": {"name": "r²SCAN, with Bader's analysis of the density", "program": "our DFT code", "known_error": "In our tests on over 100 crystals, our DFT code's and VASP's mean charges of an element differed by 0.01 e in the median, and by about 0.3 e at most, in perchlorates, where our DFT code's match a calculation with all the electrons."}, "notes": ["A Bader charge is not an oxidation state: in a salt it's usually smaller, and in an alloy it also counts how the atoms share the space.", "Our own script averages the atoms' charges, and gives any maximum of the density on a bond between two like atoms of a non-metal or metalloid to those atoms.", "The values leave out spin–orbit coupling.", "The remaining notes are on the crystal's structure and ground state.", "r²SCAN puts Eu's filled 4f levels too high, which narrows the gap of a compound of divalent Eu or closes it, and its volume can be 5% too small. It also binds trivalent Eu too weakly, by about 0.6 eV for each Eu atom beyond its usual error, in our test against measurement.", "Beside the open 4f shell of trivalent Ce, Eu or Yb, the gap in r²SCAN usually opens at the 4f levels, and was 4 to 8 times too narrow in our tests on five oxides.", "r²SCAN can choose the wrong magnetic order, or give one to a crystal that really has none."], "caution": "The crystal's structure or ground state is in some doubt; see the notes after the results.", "structure": {"cell": {"a": 3.911, "c": 9.298}, "sites": [["Eu", "1a", 0, 0, 0], ["Bi", "2h", 0.5, 0.5, 0.2702], ["O", "4i", 0, 0.5, 0.1534], ["Br", "1b", 0, 0, 0.5]], "relaxed_in": "r²SCAN", "starting_structure": "a measured one from the Crystallography Open Database"}, "values": {"mean_charges_e": {"Eu": 2.12, "Bi": 1.87, "O": -1.28, "Br": -0.72}, "mean_basin_volumes_Å3": {"Eu": 14.5, "Bi": 20.3, "O": 13.5, "Br": 33.2}}, "ground_state": {"method": "r²SCAN", "program": "our DFT code", "energy_above_hull_meV_per_atom": 0, "magnetic_order": "antiferromagnetic"}, "notes_on_the_results": {"notes": ["The remaining notes are on the crystal's structure and ground state.", "Its Eu has a moment of about 6 μB, which marks it as trivalent, or nearly so. The real trivalent ion has no moment in its ground state, since its orbital moment, which is left out here, cancels its spin. r²SCAN also puts its one empty majority-spin 4f level at or just above the Fermi level, which closes any real gap or makes it far too narrow."]}, "run_times": {"this_property": ["Our DFT code, r²SCAN single point with Bader charges (16 atoms, 128 k-points, spin-polarised): 16 s on 16 vCPUs (AMD EPYC)."]}}